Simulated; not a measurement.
{"formula": "Ce2TiPdAs2O2", "space_group": "P-4m2", "property": "relaxed structure and formation energy", "method": {"name": "r²SCAN", "program": "dft", "known_error": "On compounds other than oxides and halides in our tests, it missed measured formation enthalpies by 0.06 eV per atom and volumes by 1.6% on average. Its competing phases and elements may have used any of our builds. Put on one zero, their energies agreed within 0.13 meV per atom in nine of ten, but about one magnetic run in fifty ended in another state."}, "notes": ["A learned potential took the relaxation's first steps, and DFT finished it. No distortion of lower symmetry was looked for, except any that an order of spins or orbitals brings, so the crystal may be unstable against one.", "The hull is built from a list of measured and predicted phases of these elements, in the same method. Most of those were relaxed by a learned potential and then loosely by DFT, which in a few left the potential's cell as it was.", "In our tests the cohesive energies of 22 transition metals missed by 0.4 eV per atom on average, and a compound carries its elements' errors in proportion.", "A label such as O1 counts that element's sites, in the structure's order.", "Our list of phases has no other structure of this formula, so none was compared.", "r²SCAN leaves the 4f electron of trivalent Ce at the Fermi level, which can make an insulator a metal. A partly filled 4f shell has several states in r²SCAN, and a calculation can end in one that is up to 0.1 eV per atom above the lowest.", "r²SCAN can give a metal moments that are too large, or that the real one lacks, and can choose the wrong order.", "The moment on Ce is the spin alone, without the orbital moment, which opposes the spin and is usually larger."], "caution": "Some of these results are doubtful; see the notes after them.", "values": {"formation_energy_eV_per_atom": -2.241, "energy_above_hull_meV_per_atom": 0, "cohesive_energy_eV_per_atom": 5.76, "band_gap_eV": 0.0, "states_at_fermi_level_per_eV_per_atom": 0.26, "unenhanced_sommerfeld_coefficient_mJ_per_K2_per_mol_of_atoms": 0.61, "density_g_per_cm3": 6.98, "volume_Å3_per_atom": 18.34, "magnetic_order": "antiferromagnetic", "kind_of_order_is_decided_in_this_method": false, "net_moment_μB_per_formula_unit": 0.0, "dimensions_of_bonding": 3, "is_polar": false, "nearest_neighbours_Å": {"Ce–O": 2.36, "Pd–As": 2.54, "Ti–As": 2.54}, "neighbours": {"Ce": "4 O at 2.36 Å and 4 As at 3.35 Å [1 more As at 4.08 Å]", "Ti": "4 As at 2.54 Å and 4 Pd at 2.88 Å [TiAs₄ tetrahedron]", "Pd": "4 As at 2.54 Å and 4 Ti at 2.88 Å [PdAs₄ tetrahedron]", "As": "2 Ti at 2.54 Å, 2 Pd at 2.54 Å and 4 Ce at 3.35 Å", "O1": "4 Ce at 2.36 Å", "O2": "4 Ce at 2.36 Å"}, "shortest_distances_of_other_pairs_Å": {"Ce–Ce": 3.73, "Ce–Ti": 3.82, "Ce–Pd": 3.82}, "lowest_mixture_of_other_formulas": [{"formula": "CeTiAsO2", "space_group": "Cmcm", "share_of_atoms": 0.625, "formation_energy_eV_per_atom": -2.77, "structure_is_from": "Alexandria"}, {"formula": "CePdAs", "space_group": "P6_3/mmc", "share_of_atoms": 0.375, "formation_energy_eV_per_atom": -1.327, "structure_is_from": "the Materials Project"}], "energy_above_that_mixture_meV_per_atom": -12}, "structure": {"cell": {"a": 4.075, "c": 8.836}, "sites": [["Ce", "2g", 0, 0.5, 0.3658], ["Ti", "1a", 0, 0, 0], ["Pd", "1b", 0.5, 0.5, 0], ["As", "2g", 0, 0.5, 0.8279], ["O", "1c", 0.5, 0.5, 0.5], ["O", "1d", 0, 0, 0.5]], "relaxed_in": "r²SCAN", "before_relaxation": {"source": "a calculated one from the Open Quantum Materials Database", "space_group": "P-4m2", "cell": {"a": 4.135, "c": 8.912}, "sites": [["Ce", "2g", 0, 0.5, 0.3658], ["Ti", "1a", 0, 0, 0], ["Pd", "1b", 0.5, 0.5, 0], ["As", "2g", 0, 0.5, 0.8328], ["O", "1c", 0.5, 0.5, 0.5], ["O", "1d", 0, 0, 0.5]]}}, "notes_on_the_results": {"notes": ["The states at the Fermi level are averaged over about 0.1 eV. Its bands overlap so little that this average may be what gives it most of them, so they and the Sommerfeld coefficient are only rough.", "Through its 4 As and 4 O, Ce shares faces with 4 Ce, edges with 4 Ce, 2 Ti and 2 Pd, and corners with 4 Ce, 4 Ti and 4 Pd. Through its 4 As, Ti shares edges with 4 Ce and 4 Pd, and corners with 8 Ce and 4 Ti (Ti–As–Ti 107°). Through its 4 As, Pd shares edges with 4 Ce and 4 Ti, and corners with 8 Ce and 4 Pd (Pd–As–Pd 107°).", "The formation energy is relative to fcc Ce, ω-Ti (lower in r²SCAN than its usual form), fcc Pd (ferromagnetic in r²SCAN, unlike the real metal; the moments lower that metal by about 10 meV per Pd atom), black As (not its usual form) and O₂ molecules.", "The magnetic order is undecided, since the states that were compared may fill their orbitals differently.", "Any gap is under 0.05 eV, as the valence and conduction bands touch or nearly do."]}, "run_times": {"relaxation_and_ground_state": ["The learned potential PET-MAD, first guess at the structure, which DFT may not use (8 atoms): 11 s on 4 vCPUs (Intel Xeon).", "r²SCAN single point, 8 runs (spin-polarised): from 61 s (8 atoms, 64 k-points) to 10 min (8 atoms, 576 k-points) on 4 vCPUs (Intel Xeon), summing to 28 min.", "r²SCAN relaxation (8 atoms, 294 k-points, spin-polarised, 7 steps): 3.0 min on 16 vCPUs (Intel Xeon).", "r²SCAN single point (8 atoms, 216 k-points, light settings): 18 s on 4 vCPUs (Intel Xeon).", "r²SCAN single point, 4 runs (16 atoms, spin-polarised): from 33 s to 1.8 min (both of those: 108 k-points, light settings) on 16 vCPUs (Intel Xeon), summing to 4.8 min.", "r²SCAN relaxation (16 atoms, 150 k-points, spin-polarised, 5 steps): 1.8 min on 16 vCPUs (Intel Xeon).", "r²SCAN single point with band energies, 3 runs (16 atoms, 294 k-points, spin-polarised): from 86 s (bands at 12 k-points) to 3.0 min (bands at 168 k-points) on 16 vCPUs (Intel Xeon), summing to 6.2 min.", "Together these used 6.1 vCPU-hours."]}}